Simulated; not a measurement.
{"formula": "Rb5GaBr6", "space_group": "C2/m", "property": "electric field gradients and quadrupole couplings", "method": {"name": "r²SCAN+rVV10", "program": "dft", "known_error": "In our tests on 74 crystals, 83 quadrupole couplings of various elements lay typically 10% from the measured ones, and within 25% four times in five, though small ones can be far off."}, "notes": ["The gradients are for atoms at rest. Vzz is the tensor's principal value of largest size. A coupling is the size of eQVzz/h, for the isotope's tabulated quadrupole moment Q (Stone, IAEA, INDC(NDS)-0833, 2021). A site's number counts its element's sites in the structure's order.", "The remaining notes are on the crystal's structure and ground state.", "The gap of a halide in r²SCAN+rVV10 is typically 25 to 35% too narrow, by our tests."], "structure": {"cell": {"a": 8.259, "b": 14.308, "c": 8.258, "beta": 109.52}, "sites": [["Rb", "2a", 0, 0, 0], ["Rb", "4g", 0, 0.3306, 0], ["Rb", "4h", 0, 0.1659, 0.5], ["Ga", "2d", 0, 0.5, 0.5], ["Br", "4i", 0.2629, 0, 0.7422], ["Br", "8j", 0.2395, 0.3405, 0.7408]], "relaxed_in": "r²SCAN+rVV10", "starting_structure": "a calculated one from the Alexandria database"}, "values": {"sites": {"Rb1": {"Vzz_1e21_V_per_m2": -2.02, "asymmetry": 0.76, "isotope": "87Rb", "quadrupole_coupling_size_MHz": 6.52, "highest_NQR_line_MHz": 3.56}, "Rb2": {"Vzz_1e21_V_per_m2": -1.16, "asymmetry": 0.45, "isotope": "87Rb", "quadrupole_coupling_size_MHz": 3.74, "highest_NQR_line_MHz": 1.93}, "Rb3": {"Vzz_1e21_V_per_m2": 1.03, "asymmetry": 0.04, "isotope": "87Rb", "quadrupole_coupling_size_MHz": 3.34, "highest_NQR_line_MHz": 1.67}, "Ga": {"Vzz_1e21_V_per_m2": -0.09, "asymmetry": 0.25, "isotope": "69Ga", "quadrupole_coupling_size_MHz": 0.373, "highest_NQR_line_MHz": 0.189}, "Br1": {"Vzz_1e21_V_per_m2": 4.63, "asymmetry": 0.21, "Vzz_axis": "along its bonds to Ga and Rb", "isotope": "79Br", "quadrupole_coupling_size_MHz": 34.5, "highest_NQR_line_MHz": 17.4}, "Br2": {"Vzz_1e21_V_per_m2": 4.56, "asymmetry": 0.12, "Vzz_axis": "along its bonds to Ga and Rb", "isotope": "79Br", "quadrupole_coupling_size_MHz": 34.0, "highest_NQR_line_MHz": 17.0}}}, "ground_state": {"method": "r²SCAN+rVV10", "program": "dft", "energy_above_hull_meV_per_atom": 59, "magnetic_order": "none"}, "notes_on_the_results": {"notes": ["By Löwdin's projections, Br1's p orbital along the axis of Vzz holds 1.86 electrons, and the two across it 1.93 each on average; Br2's p orbital along the axis of Vzz holds 1.86 electrons, and the two across it 1.93 each on average. These counts move charge from anions to cations, so they compare only between sites with like neighbours, and to about 0.03 electron. In our tests an imbalance of under 0.2 electron followed the gradient poorly."]}, "run_times": {"this_property": ["r²SCAN+rVV10 single point with electric field gradients (12 atoms, 100 k-points): 14 s on 16 vCPUs (Intel Xeon).", "r²SCAN+rVV10 single point (12 atoms, 100 k-points): 20 s on 16 vCPUs (Intel Xeon).", "Together these used 9.1 vCPU-minutes."]}}